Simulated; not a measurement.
{"formula": "Rh2S3", "space_group": "Pbcn", "property": "a calculation that gave no result", "of": "the cohesive energy", "method": {"name": "diffusion Monte Carlo on cohesion, starting from the crystal as relaxed in r²SCAN", "program": "Quantum ESPRESSO 7.5", "in_general": "Fixed-node diffusion Monte Carlo on LDA's orbitals with ccECP pseudopotentials, extrapolated from two supercells and two time steps, without vibrations or spin–orbit coupling. In our tests this set-up missed twelve simple crystals' measurements without zero-point energy (Goldzak et al., 2022) by 0.05 eV per atom on average and 0.12 at most. r²SCAN's average was 0.06. This set-up missed some compounds of Ti or later groups' metals by up to 0.8. Quantum ESPRESSO gives the crystal's orbitals and size corrections, and QMCPACK its energy. The free atoms are QMCPACK's on PySCF's orbitals, or PySCF's alone for H, Li, Be, Na and Mg. Our own scripts extrapolate the energies."}, "notes": ["Its times may leave out other runs that it had begun."], "structure": {"cell": {"a": 8.513, "b": 6.005, "c": 6.163}, "sites": [["Rh", "8d", 0.1064, 0.2487, 0.0327], ["S", "4c", 0, 0.548, 0.25], ["S", "8d", 0.1515, 0.1092, 0.3935]], "relaxed_in": "r²SCAN", "starting_structure": "a measured one from the Crystallography Open Database"}, "notes_on_the_results": {"notes": ["The calculation failed on Rh₂S₃ in Pbcn. It has almost no gap in LDA, whose orbitals this tool takes, and the tool is set up only for a clear one."]}, "run_times": {"this_calculation": ["Quantum ESPRESSO, LDA ground states without and with the KZK finite-size correction (20 atoms, 4×4×4 k-mesh, 370 Ry cutoff): 30 min on 32 vCPUs (Intel Xeon)."]}}